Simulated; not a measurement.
{"material": "amorphous SiO₂/largely crystalline HfO₂ with an oxide layer of 50% Dy and 50% Ta", "family": "dipole layers between amorphous silica and largely crystalline hafnia", "design": {"dopant": "Ta", "codopant": "Dy", "share": 50}, "added_cations_1e14_per_cm2": {"Dy": 3.63, "Ta": 3.63}, "method": "Learned potentials made this structure. NEP89 quenched the two films, and PET-MAD relaxed them, and then, with every mass set to 25 u, melted the middle of the stack at 5000 K, held it at 3200 K for 4.5 ps, cooled it to 1400 K in 9 ps and then to 100 K, and relaxed it. r²SCAN in our DFT code at 500 eV (PAW, Γ point, dipole correction) then relaxed it for up to 12 steps, towards 0.12 eV/Å. Atoms tagged 0 stayed where the potentials put them, and those tagged 2 moved as one body. The undoped stacks' and crystalline oxides' values were calculated beforehand in our DFT code, with the same PAW files. A threshold shift is the vacuum step of a blank, which is the same stack with a layer of HfO₂, less this stack's. The learned potential is poor for open 4f shells, so it melted Y in place of Dy, and only the DFT relaxation tells the two apart. There Dy is trivalent, with its 4f electrons held in the core, so their levels are left out of the gap.", "check_against_measurements": "This method missed its check: for six elements, differences between mean shifts were 0.32 V off, where 0.25 was allowed and predicting no change gives 0.44. That supports a large change's direction, and not its size. The other quantities are unchecked. Measured with Dy alone, in other stacks: about −0.25 V from a 1 nm cap, of which an unknown share reached the interface (Van Elshocht et al., Journal of Vacuum Science and Technology B 27, 209, 2009).", "limits": "There is no silicon channel, gate metal or fixed charge, and the layer was put at the interface by hand. The potentials have no explicit long-range electrostatics. PET-MAD's energies favour large dipoles more than r²SCAN's do, so it probably exaggerates differences between layers. The slab's free faces can set its gap. The melt's height is fixed by an assumed volume for each oxide, which the added thickness mostly repeats.", "note": "This is one small glass. Its step scatters from glass to glass by 0.6 to 1.2 V, depending on the layer, so only the mean of many is a prediction. A state's shares are as our DFT code divides it among the atoms, and another division would give other shares.", "caution": "Some of these results are doubtful; see the notes after them.", "zero_of_the_shifts": "The blank only adds HfO₂ to HfO₂, which should shift nothing, yet its vacuum step lies 0.26 ± 0.05 V from that of the stack with no layer, for an unknown cause. So the zero of these shifts is unsure by about that much, and those from the blank were mostly more negative than the measured ones. This layer's mean shift is negative from the blank and positive from the stack with no layer, so the calculation doesn't show which way it moves a threshold.", "threshold_shift_of_all_cells_V": {"mean": -0.116, "standard_error": 0.074, "cells": 128, "mean_from_the_stack_with_no_layer": 0.149}, "r2SCAN": {"vacuum_step_hafnia_less_silica_eV": -1.341, "slab_gap_eV": 4.179, "highest_filled_state_shares": {"O": 0.94, "Si": 0.0, "Hf": 0.05, "Ta": 0.0, "Dy": 0.0}, "lowest_empty_state_shares": {"O": 0.36, "Si": 0.0, "Hf": 0.19, "Ta": 0.44, "Dy": 0.02}, "threshold_shift_V": 0.343, "largest_force_left_eV_per_angstrom": 0.117, "dopants": {"Dy": {"effective_coordination_number": 5.49, "oxygen_bond_angstrom": 2.288, "share_of_its_oxygens_on_Si": 0.47, "share_of_its_oxygens_on_Hf": 0.24}, "Ta": {"effective_coordination_number": 4.38, "oxygen_bond_angstrom": 1.904, "share_of_its_oxygens_on_Si": 0.21, "share_of_its_oxygens_on_Hf": 0.47}}, "Si_O_Si_bridges": 43, "oxygens_on_one_Si": 10, "O_O_bonds": 0}, "structure_from_the_learned_potentials": {"cell_angstrom": [10.5, 10.5, 30.0], "elements": "O O Si Si Si Si O Si O O O Si O O O O O O O O Si Si Si Si O O O O O O O Si O O O O O O Si O Si O O O Si Si Si Si O O Si Si Si O O O Si O O O O O O Si Si Si O O O O O O Hf O O O Hf O Hf O O Hf Hf O Hf O O O O Hf O Hf Hf O O O O O O O O O O O O O O O O Hf O O Hf Hf O Hf O O O O Hf Hf Hf O Hf Hf Hf Hf O O O O O O Hf O O O O Hf Hf O O Hf O Ta Ta O Dy O O O O O O O Dy O Dy O Ta O Ta Dy O O O O", "tags": "010000111110011101010010010000100010011011011011111011111011000100110000112111222221222122211122112221212111111212222112121212211211222112112121111111111111111111111111", "positions_angstrom": [[1.488, 1.186, 7.171], [3.712, 1.443, 10.192], [5.208, 3.607, 6.515], [2.001, 6.512, 8.736], [0.108, 1.765, 7.865], [2.524, 10.424, 6.945], [0.349, 3.813, 11.271], [8.056, 1.077, 12.239], [3.568, 3.107, 12.114], [3.501, 0.54, 12.83], [6.933, 2.272, 12.381], [10.142, 4.735, 8.165], [2.964, 9.984, 8.464], [9.162, 8.648, 11.017], [4.446, 9.585, 10.493], [1.464, 9.493, 14.608], [0.076, 7.246, 5.371], [7.648, 7.139, 12.755], [6.92, 10.474, 6.383], [8.292, 0.184, 13.543], [5.449, 0.636, 6.717], [6.545, 5.991, 6.656], [4.136, 4.555, 11.755], [3.738, 6.014, 6.38], [5.057, 3.62, 8.131], [6.642, 3.862, 10.192], [7.717, 6.801, 5.9], [5.443, 2.107, 6.038], [2.614, 6.814, 5.547], [1.752, 9.341, 6.013], [2.305, 7.189, 10.139], [5.653, 4.68, 9.194], [9.348, 0.839, 7.356], [1.266, 7.563, 7.739], [6.681, 8.417, 10.557], [9.539, 5.99, 7.344], [3.376, 6.123, 7.965], [2.476, 8.187, 12.557], [9.585, 4.808, 11.068], [9.103, 8.836, 6.486], [10.338, 6.89, 17.333], [0.154, 1.774, 9.471], [10.342, 3.314, 7.385], [9.469, 1.753, 11.861], [6.881, 3.78, 11.796], [9.23, 7.217, 6.3], [3.122, 1.61, 11.703], [5.383, 8.706, 11.437], [4.388, 4.952, 10.191], [9.193, 4.628, 9.491], [0.243, 2.21, 11.034], [4.172, 0.146, 9.342], [3.078, 7.116, 11.538], [8.334, 4.431, 12.029], [10.004, 6.286, 11.563], [9.987, 7.937, 13.547], [9.113, 7.514, 12.229], [7.96, 9.428, 8.58], [1.522, 1.503, 11.648], [7.622, 0.291, 10.871], [6.523, 4.466, 6.089], [3.907, 4.44, 5.952], [3.986, 0.092, 6.197], [7.935, 9.351, 10.206], [1.427, 7.761, 6.123], [8.323, 10.082, 7.154], [5.628, 4.629, 12.498], [2.979, 5.62, 12.192], [5.176, 6.732, 6.189], [1.083, 5.178, 8.776], [6.45, 5.825, 8.307], [5.37, 0.556, 8.336], [7.582, 1.77, 20.519], [4.496, 5.842, 18.852], [7.55, 4.311, 22.806], [2.399, 8.28, 20.912], [5.776, 9.829, 19.096], [9.325, 5.718, 20.947], [7.551, 8.092, 24.185], [0.556, 6.845, 22.604], [4.051, 4.317, 22.816], [5.801, 5.428, 23.09], [4.049, 8.095, 24.191], [0.646, 0.541, 19.002], [5.801, 0.184, 23.098], [0.551, 4.316, 22.816], [9.3, 1.546, 24.578], [7.561, 3.219, 18.982], [2.3, 1.551, 24.586], [4.051, 2.847, 24.209], [5.801, 1.548, 24.576], [0.657, 7.023, 20.52], [7.396, 7.143, 20.484], [2.295, 2.942, 20.463], [2.301, 9.243, 24.622], [2.301, 3.996, 24.629], [5.771, 3.037, 20.858], [10.488, 3.034, 18.58], [9.297, 3.991, 24.627], [0.554, 9.57, 22.806], [4.043, 1.598, 22.623], [5.713, 8.256, 20.634], [2.299, 6.801, 24.569], [3.903, 0.452, 19.014], [7.549, 1.593, 22.62], [7.689, 0.233, 19.14], [9.773, 0.418, 16.757], [5.826, 5.687, 20.979], [7.52, 5.762, 18.898], [5.82, 4.344, 19.322], [6.982, 8.21, 18.475], [4.039, 6.846, 22.605], [9.46, 9.726, 19.08], [0.553, 8.093, 24.19], [5.803, 9.239, 24.617], [2.301, 0.189, 23.103], [7.551, 9.566, 22.799], [3.805, 8.375, 18.696], [9.081, 6.006, 16.646], [4.049, 9.57, 22.806], [2.336, 9.65, 19.494], [0.551, 2.846, 24.21], [4.012, 1.956, 20.477], [9.302, 6.796, 24.558], [0.594, 1.951, 20.573], [9.301, 5.427, 23.09], [2.3, 5.433, 23.094], [4.029, 6.99, 20.469], [5.8, 0.503, 20.851], [5.804, 3.993, 24.628], [9.103, 8.249, 20.392], [2.279, 0.477, 21.024], [5.799, 6.799, 24.556], [0.552, 1.598, 22.623], [7.551, 2.844, 24.206], [2.246, 5.812, 20.883], [9.399, 0.472, 20.93], [9.3, 9.236, 24.616], [9.325, 3.046, 20.82], [9.173, 4.449, 19.346], [9.302, 0.183, 23.099], [4.643, 2.868, 18.581], [7.549, 6.84, 22.602], [4.334, 1.413, 17.039], [2.272, 5.093, 14.568], [3.26, 9.621, 14.123], [0.445, 1.796, 17.219], [0.066, 6.015, 18.718], [9.413, 9.59, 14.94], [4.087, 2.896, 15.65], [5.364, 9.133, 13.006], [5.834, 0.201, 17.336], [5.906, 6.43, 16.306], [0.599, 2.989, 15.772], [9.382, 8.267, 17.431], [2.644, 4.823, 17.228], [6.012, 7.324, 14.087], [4.695, 7.236, 11.501], [1.449, 7.087, 14.2], [0.763, 8.493, 19.033], [7.515, 7.153, 16.983], [2.273, 1.591, 17.18], [2.429, 3.772, 15.787], [3.624, 6.79, 17.027], [3.861, 0.038, 15.569], [1.161, 7.114, 16.452], [3.731, 7.789, 14.907], [7.573, 8.262, 15.469]]}, "structure_after_r2SCAN": {"cell_angstrom": [10.5, 10.5, 30.0], "elements": "O O Si Si Si Si O Si O O O Si O O O O O O O O Si Si Si Si O O O O O O O Si O O O O O O Si O Si O O O Si Si Si Si O O Si Si Si O O O Si O O O O O O Si Si Si O O O O O O Hf O O O Hf O Hf O O Hf Hf O Hf O O O O Hf O Hf Hf O O O O O O O O O O O O O O O O Hf O O Hf Hf O Hf O O O O Hf Hf Hf O Hf Hf Hf Hf O O O O O O Hf O O O O Hf Hf O O Hf O Ta Ta O Dy O O O O O O O Dy O Dy O Ta O Ta Dy O O O O", "tags": "010000111110011101010010010000100010011011011011111011111011000100110000112111222221222122211122112221212111111212222112121212211211222112112121111111111111111111111111", "positions_angstrom": [[1.488, 1.186, 7.171], [3.703, 1.433, 10.201], [5.208, 3.607, 6.515], [2.001, 6.512, 8.736], [0.108, 1.765, 7.865], [2.524, 10.424, 6.945], [0.381, 3.767, 11.265], [8.086, 1.033, 12.247], [3.536, 3.139, 12.134], [3.634, 0.572, 12.809], [6.972, 2.246, 12.376], [10.142, 4.735, 8.165], [2.964, 9.984, 8.464], [9.31, 8.665, 10.955], [4.568, 9.567, 10.432], [1.748, 9.419, 14.605], [0.076, 7.246, 5.371], [7.884, 7.132, 12.697], [6.92, 10.474, 6.383], [8.415, 0.176, 13.554], [5.449, 0.636, 6.717], [6.545, 5.991, 6.656], [4.159, 4.568, 11.774], [3.738, 6.014, 6.38], [5.057, 3.62, 8.131], [6.649, 3.852, 10.184], [7.717, 6.801, 5.9], [5.443, 2.107, 6.038], [2.614, 6.814, 5.547], [1.752, 9.341, 6.013], [2.307, 7.209, 10.125], [5.653, 4.68, 9.194], [9.348, 0.839, 7.356], [1.266, 7.563, 7.739], [6.813, 8.29, 10.506], [9.539, 5.99, 7.344], [3.376, 6.123, 7.965], [2.683, 8.257, 12.477], [9.624, 4.769, 11.044], [9.103, 8.836, 6.486], [10.735, 6.85, 17.121], [0.221, 1.744, 9.464], [10.342, 3.314, 7.385], [9.464, 1.712, 11.774], [6.916, 3.754, 11.782], [9.23, 7.217, 6.3], [3.143, 1.622, 11.714], [5.504, 8.653, 11.337], [4.378, 4.922, 10.196], [9.195, 4.588, 9.482], [0.279, 2.166, 11.026], [4.172, 0.146, 9.342], [3.185, 7.148, 11.45], [8.37, 4.413, 12.013], [10.119, 6.244, 11.456], [10.287, 7.914, 13.429], [9.337, 7.512, 12.155], [7.96, 9.428, 8.58], [1.542, 1.468, 11.704], [7.596, 0.189, 10.933], [6.523, 4.466, 6.089], [3.907, 4.44, 5.952], [3.986, 0.092, 6.197], [8.013, 9.306, 10.198], [1.427, 7.761, 6.123], [8.323, 10.082, 7.154], [5.664, 4.615, 12.485], [3.012, 5.685, 12.192], [5.176, 6.732, 6.189], [1.083, 5.178, 8.776], [6.45, 5.825, 8.307], [5.37, 0.556, 8.336], [8.079, 1.794, 20.294], [4.951, 5.793, 18.643], [8.045, 4.369, 22.573], [2.869, 8.316, 20.698], [6.298, 9.85, 18.866], [9.804, 5.753, 20.729], [8.046, 8.15, 23.952], [1.05, 6.903, 22.371], [4.546, 4.375, 22.583], [6.296, 5.486, 22.857], [4.544, 8.153, 23.958], [1.181, 0.569, 18.742], [6.296, 0.242, 22.865], [1.046, 4.374, 22.583], [9.795, 1.604, 24.345], [8.051, 3.228, 18.776], [2.795, 1.609, 24.352], [4.545, 2.905, 23.976], [6.296, 1.606, 24.343], [1.124, 7.058, 20.297], [7.872, 7.177, 20.259], [2.801, 2.968, 20.222], [2.796, 9.301, 24.389], [2.796, 4.054, 24.396], [6.257, 3.067, 20.668], [10.934, 3.037, 18.313], [9.792, 4.049, 24.394], [1.048, 9.628, 22.573], [4.538, 1.656, 22.39], [6.18, 8.29, 20.388], [2.794, 6.859, 24.336], [4.419, 0.41, 18.774], [8.044, 1.651, 22.387], [8.177, 0.247, 18.926], [10.208, 0.405, 16.617], [6.317, 5.726, 20.75], [8.0, 5.771, 18.679], [6.303, 4.346, 19.125], [7.424, 8.195, 18.247], [4.534, 6.904, 22.372], [9.973, 9.775, 18.817], [1.048, 8.151, 23.957], [6.298, 9.297, 24.384], [2.796, 0.247, 22.87], [8.046, 9.624, 22.566], [4.194, 8.28, 18.444], [9.504, 5.954, 16.43], [4.544, 9.628, 22.573], [2.826, 9.636, 19.251], [1.045, 2.904, 23.977], [4.506, 1.956, 20.243], [9.797, 6.854, 24.324], [1.116, 1.972, 20.333], [9.796, 5.485, 22.856], [2.795, 5.491, 22.861], [4.499, 7.004, 20.215], [6.301, 0.538, 20.623], [6.299, 4.051, 24.395], [9.565, 8.28, 20.121], [2.783, 0.504, 20.78], [6.294, 6.857, 24.323], [1.047, 1.656, 22.39], [8.046, 2.902, 23.973], [2.714, 5.848, 20.641], [9.92, 0.502, 20.67], [9.794, 9.294, 24.382], [9.842, 3.074, 20.601], [9.659, 4.457, 19.14], [9.797, 0.241, 22.866], [5.17, 2.827, 18.391], [8.044, 6.898, 22.369], [4.856, 1.39, 16.837], [3.055, 5.236, 14.704], [3.523, 9.596, 14.064], [0.918, 1.805, 16.975], [0.506, 6.028, 18.518], [9.685, 9.554, 14.84], [4.667, 2.903, 15.501], [5.515, 9.086, 12.9], [6.367, 0.19, 17.081], [6.287, 6.344, 16.15], [1.092, 2.98, 15.505], [9.813, 8.238, 17.187], [3.038, 4.604, 17.238], [6.273, 7.325, 14.029], [4.79, 7.194, 11.346], [1.806, 7.017, 14.093], [1.219, 8.523, 18.81], [7.904, 7.066, 16.807], [2.774, 1.719, 16.972], [2.968, 3.694, 15.697], [3.937, 6.604, 16.816], [4.198, -0.004, 15.492], [1.594, 7.013, 16.299], [4.033, 7.781, 14.785], [7.888, 8.225, 15.328]]}, "notes_on_the_results": {"known_limit": "Where our DFT code holds a lanthanide's 4f shell in the core, it uses pslibrary's PAW files with an added f projector. That projector was set by agreement with VASP, so a repeat in VASP isn't wholly independent. "}, "run_times": ["melt and quench of 2 cells with the learned potential PET-MAD, 64 runs (168 atoms): 2,017 to 6,355 s each on 4 vCPUs (AMD EPYC, Intel Xeon).", "r²SCAN relaxation in our DFT code, 128 runs (168 atoms): 111 to 1,017 s each on 16 vCPUs (AMD EPYC, Intel Xeon).", "HSE06 single point in our DFT code, 4 runs (168 atoms): 610 to 1,222 s each on 16 vCPUs (AMD EPYC, Intel Xeon)."]}